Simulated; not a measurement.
{"formula": "BaCu2S2", "space_group": "P-3m1", "property": "orbital make-up of the electronic states", "method": {"name": "r²SCAN, with Löwdin's projections of the states", "program": "our DFT code", "known_error": "In our tests on 61 crystals, our DFT code and VASP agreed within 0.05 eV on a centre and 1 point on a share nine times in ten, but another choice of orbitals often changes a share by 10 to 60% of itself, and typically moves a centre by 0.1 eV, or by 0.3 for an early metal's d and 0.7 for a metal's p."}, "notes": ["Our DFT code projects the states on free atoms' orbitals, made orthogonal by Löwdin's method, and our own script averages over energy, so counts and shares are approximate.", "A shell's centre is the mean energy of the middle 80% of its filled states, over all its element's atoms, and its marks are the means around their 10% and 90% points. Its count includes its share of the bonds, so a formally empty shell has one too.", "Energies are from the valence-band top, and states are counted down to −12 eV, or −17 for Ba 5p and S 3p. A shell may have gaps between its marks, so its centre is a mean and needn't be a level. Weight in a distant band can pull a mark far out, and the centre too.", "The shares of the highest filled and the lowest empty state are means over any states that are degenerate with them. Those within 0.3 eV can differ, since a flatter band nearby can outweigh that state.", "The rest of the states lies in shells that aren't named, such as most elements' outer s, or in no orbital, as between the atoms. Most metals' empty p shells aren't projected on, so their neighbours' counts and shares take in part of that weight.", "The empty d shell of Ba is projected on for the shares, and not for the counts.", "The d shell of Ba is wide enough to take in part of the neighbours' states, so its weight in the filled states can be too high.", "These states are calculated without spin–orbit coupling, which would split Ba 5p.", "The remaining notes are on the crystal's structure and ground state.", "r²SCAN puts Cu's and Ag's filled d levels too high, so such a compound's gap is typically 0.6 to 1.1 eV too narrow, and can close."], "values": {"filled_shells": {"Ba 5p": {"electrons_per_atom": 6.0, "centre_eV": -13.32, "lower_mark_eV": -14.6, "upper_mark_eV": -12.0}, "Cu 3d": {"electrons_per_atom": 9.8, "centre_eV": -1.99, "lower_mark_eV": -3.7, "upper_mark_eV": -0.9}, "S 3p": {"electrons_per_atom": 5.2, "centre_eV": -3.88, "lower_mark_eV": -5.5, "upper_mark_eV": -0.8}}, "shares_within_0.3_eV_of_the_valence_band_top_percent": {"Cu 3d": 50, "S 3p": 43, "Ba 5d": 3, "the rest": 3}, "shares_within_0.3_eV_of_the_conduction_band_bottom_percent": {"Ba 5d": 71, "S 3p": 11, "Cu 3d": 10, "the rest": 9}, "shares_of_the_highest_filled_state_percent": {"S 3p": 50, "Cu 3d": 48, "the rest": 2}, "shares_of_the_lowest_empty_state_percent": {"Ba 5d": 77, "Cu 3d": 9, "S 3p": 8, "the rest": 6}}, "structure": {"cell": {"a": 4.042, "c": 7.097}, "sites": [["Ba", "1a", 0, 0, 0], ["Cu", "2d", "1/3", "2/3", 0.3769], ["S", "2d", "1/3", "2/3", 0.7118]], "relaxed_in": "r²SCAN", "starting_structure": "a calculated one from the Open Quantum Materials Database"}, "ground_state": {"method": "r²SCAN", "program": "our DFT code", "energy_above_hull_meV_per_atom": 93, "magnetic_order": "none"}, "notes_on_the_results": {"notes": ["The highest energy at which Ba 5p holds most of the states is −11.95 eV, and the next band begins 6.05 eV above that.", "The remaining notes are on the crystal's structure and ground state.", "The crystal lies 93 meV per atom above another structure of this formula, one from our own calculations in space group P2_1/c.", "Another structure of this formula, a measured one (COD 1521193) in space group Pnma, lies 83 meV per atom below the crystal."]}, "run_times": {"this_property": ["Our DFT code, r²SCAN single point with density of states, 2 runs (5 atoms, 196 k-points, 2,048-point k-mesh for the density of states): 33 to 34 s each on 4 vCPUs (Intel Xeon).", "Of these, the runs added for the analysis of the shells (methods run: r²SCAN) used 2.3 vCPU-minutes.", "Of these, the runs added for the analysis of the band edges (methods run: r²SCAN) used 2.2 vCPU-minutes.", "A calculation may also rest on runs that weren't added for it."]}}